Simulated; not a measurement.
{"formula": "BaLaBiNiO6", "space_group": "P1", "property": "refractive index and optical absorption", "method": {"name": "r²SCAN+U by independent particles, moved to HSE06's gap, without excitons, local fields, phonons or spin–orbit coupling", "program": "dft", "known_error": "We have no test on magnets, and in our tests on 54 other crystals with direct gaps over 1.2 eV, it missed the refractive index measured below the gap by 3% on average."}, "notes": ["In a magnet one shift for all transitions is crude, and those within an ion's own shell, which colour many such crystals, are missing. If p, d or f levels of Bi form a band edge, spin–orbit coupling mixes them, which can brighten a weak or forbidden transition, though not one that parity forbids, and can shrink the spread between polarisations. r²SCAN+U misplaces the f levels of La, so the transitions from or to them are unreliable.", "The onsets share the error of HSE06's gap. In our tests on 44 magnetic insulators of 3d metals, HSE06 missed the measured gap, mostly an edge of absorption, by 0.7 eV on average, and was usually too wide.", "The remaining notes are on the crystal's structure and ground state.", "In our tests on oxides of divalent Mn or Ni, the gap in r²SCAN with a U was mostly too narrow, by up to 1.8 eV.", "r²SCAN+U can choose the wrong magnetic order, or give one to a crystal that really has none."], "caution": "Some of these results are doubtful; see the notes after them.", "values": {"refractive_index_at_long_wavelengths": 2.27, "electronic_permittivity": 5.15, "refractive_index_at_589_nm": 2.43, "refractive_index_at_589_nm_by_polarisation": {"at 29° from c": 2.41, "at 43° from b": 2.42, "at 61° from c": 2.47}, "birefringence_at_long_wavelengths": 0.054, "birefringence_at_589_nm": 0.066, "abbe_number": null, "onset_of_direct_absorption_at_1_per_μm_eV": 2.61, "onset_above_band_gap_eV": 0.7, "onset_of_direct_absorption_at_10_per_μm_eV": 3.09, "direct_absorption_at_589_nm_per_μm": 0.15, "efficiency_of_an_ideal_solar_cell_0.5_μm_thick_by_direct_absorption_percent": 10.6}, "structure": {"cell": {"a": 5.783, "b": 5.785, "c": 5.802, "alpha": 119.53, "beta": 119.63, "gamma": 90.36}, "sites": [["Ba", "1a", 0, 0, 0], ["La", "1a", 0.4877, 0.5181, 0.0034], ["Bi", "1a", 0.7516, 0.2515, 0.5027], ["Ni", "1a", 0.2499, 0.7521, 0.5026], ["O", "1a", 0.0493, 0.4485, 0.4939], ["O", "1a", 0.0517, 0.5197, 0.0062], ["O", "1a", 0.4772, 0.9534, 0.9995], ["O", "1a", 0.4914, 0.0972, 0.5899], ["O", "1a", 0.5337, 0.5333, 0.4648], ["O", "1a", 0.9302, 0.9258, 0.462]], "relaxed_in": "r²SCAN+U (U = 2.4 eV on Ni)", "starting_structure": "a calculated one from the Alexandria database"}, "ground_state": {"method": "r²SCAN+U", "program": "dft", "energy_above_hull_meV_per_atom": 33, "magnetic_order": "antiferromagnetic"}, "notes_on_the_results": {"notes": ["Every transition is moved up by 0.69 eV, which makes the least direct gap 1.91 eV, as in HSE06. That is also its band gap.", "The transition across r²SCAN+U's least direct gap is weak: its Kane energy 2|p|²/m is 0.03 eV, as a mean over polarisations. The first transition at that point whose mean Kane energy is 1 eV or more lies 0.89 eV higher.", "Direct absorption that is under 1 per μm, but can still matter in a thick piece, begins at the least direct gap of 1.91 eV.", "Some polarisation reaches 1 per μm at 2.56 eV, and at 2.65 eV all of them do, a spread of 0.09 eV. The first polarisation lies at 16° from b and the last at 50° from a, 87° apart.", "Up to 9 eV, the mean ε₂, smoothed by 0.1 eV, has a peak of 4.4 at 3.7 eV.", "Light of 589 nm lies above the direct gap, so the index there is the real part of a complex one, which we haven't tested and which can change fast with the wavelength. The mean index rises by 0.1918 from 656 to 486 nm, for an Abbe number of 7.5, which doesn't count, since the crystal absorbs at or near those wavelengths.", "Sunlight (AM1.5G) offers 16.8 mA/cm² above the band gap of 1.91 eV, of which a film 500 nm thick on a mirror, with no reflection at its front, absorbs 7.3. With only the radiative loss of a perfect absorber with that gap, a film's efficiency would be 10.6%.", "The remaining notes are on the crystal's structure and ground state.", "The crystal's relaxation began in space group Cm with 10 atoms in the primitive cell, and didn't keep that symmetry."]}, "run_times": {"this_property": ["HSE06 single point with band energies (20 atoms, 24 k-points, bands at 4 k-points, spin-polarised): 74 s on 16 vCPUs (AMD EPYC).", "r²SCAN+U single point with independent-particle optics, 2 runs (20 atoms, 150 k-points, spin-polarised): 2.6 min (1 k-point for the optics, 70 empty bands) and 52 min (104 empty bands, k·p interpolation between the k-points) on 16 vCPUs (AMD EPYC).", "Together these used 15 vCPU-hours."]}}